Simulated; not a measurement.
{"formula": "Sc3Sn", "space_group": "I4/mmm", "property": "plasma frequency and Fermi velocity", "method": {"name": "r²SCAN", "program": "The DFT code and BoltzTraP2 26.3.1", "known_error": "In our tests on 28 metals, its plasma frequencies missed the measured ones by 13% in the median and were mostly too high, most of all in the magnets Fe and FeSn, at 1.7 and 2.6 times the measured."}, "notes": ["BoltzTraP2 interpolated the bands from 528 irreducible k-points. The sums over the Fermi surface are at 300 K, without spin–orbit coupling. The plasma frequency is Drude's, unscreened. All electrons are taken to have one mean free path λ, which isn't calculated. Correlations that make electrons heavier are left out.", "These are the figures of the magnetic order that is given, and can change much with that order."], "caution": "The crystal's structure or ground state is in some doubt; see the notes after the results.", "values": {"plasma_frequency_eV": 2.57, "rms_fermi_velocity_1e5_m_per_s": 2.44, "resistivity_times_mean_free_path_1e-16_ohm_m2": 20.1, "lowest_plasma_frequency_eV": 2.44, "highest_plasma_frequency_eV": 2.64, "resistivity_times_mean_free_path_along_best_axis_1e-16_ohm_m2": 18.1, "resistivity_times_mean_free_path_along_worst_axis_1e-16_ohm_m2": 25.8, "spin_polarisation_of_current_percent": 55}, "structure": {"cell": {"a": 4.331, "c": 9.803}, "sites": [["Sc", "2a", 0, 0, 0], ["Sc", "4d", 0, 0.5, 0.25], ["Sn", "2b", 0, 0, 0.5]], "relaxed_in": "r²SCAN", "starting_structure": "a calculated one from the Alexandria database"}, "ground_state": {"method": "r²SCAN", "program": "dft", "energy_above_hull_meV_per_atom": 55, "magnetic_order": "ferromagnetic", "kind_of_order_is_decided_in_this_method": false}, "notes_on_the_results": {"notes": ["The plasma frequency is 2.64 eV in the ab plane and 2.44 along c, with a root mean square of 2.57.", "The resistivity times λ is 18.1 × 10⁻¹⁶ Ω m² in the ab plane and 25.8 along c, with a harmonic mean of 20.1.", "The mean plasma frequency is 2.26 eV for the majority spin and 1.23 eV for the minority spin, which add in squares. In these sums the two spins have 0.85 and 0.12 states per eV and atom, with root-mean-square velocities of 2.29 and 3.26 × 10⁵ m/s. With one relaxation time, the current's spin polarisation is 55%, in favour of the majority spin.", "The remaining notes are on the crystal's structure and ground state.", "The crystal lies 55 meV per atom above another structure of this formula, one from the Materials Project in space group P6_3/mmc.", "The magnetic order is undecided, since the lowest states are too close to rank with confidence. DFT often gives a metal weak moments that the real one lacks, so this one's may not be real."]}, "run_times": {"this_property": ["r²SCAN single point with band energies, 5 runs (4 atoms, 2,304 k-points, spin-polarised): from 7 s to 18 s (both of those: bands at 320 k-points) on 16 vCPUs, summing to 62 s.", "BoltzTraP2, band interpolation and Boltzmann transport, 3 runs (4 atoms, 10 bands): from 3 s (89 irreducible k-points) to 5 s (528 irreducible k-points) on 4 vCPUs (AMD EPYC), summing to 12 s.", "Together these used 17 vCPU-minutes."]}}